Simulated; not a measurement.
{"fragment": "BH3", "formula": "BH3", "face": "Ni(111)", "about": "Part of a network of reactions for the thermal atomic layer deposition of Ni on itself. The slab was cut from the crystal at rev-vdW-DF2's lattice (a = 3.497 Å), and is 6.1 Å thick, with its lowest 50% of atoms held. It's a magnet in rev-vdW-DF2, with up to 0.7 μB on an atom, and the learned potentials that proposed its structures take no spin. In rev-vdW-DF2's tests of this slab with Cl, CO and an adatom, a finer k-mesh than the energies' moved an energy of adsorption by up to 0.01 eV (0.8%), a wider cell (where the site was the same) by 0.007 eV (0.4%), and more held layers by 0.01 eV (0.6%), where the percentages are of those energies' mean size. r²SCAN+rVV10 makes the clean slab a stronger magnet than rev-vdW-DF2 does (0.81 μB an atom against 0.65), and can stand apart on it: counted from CH₄ and H₂, it puts a C atom 0.48 eV higher, against at most 0.13 on the pure metals without spin.", "method": "Plane-wave PAW DFT. rev-vdW-DF2 made the structures and vibrations, from starts that learned potentials proposed, and r²SCAN+rVV10, optB88-vdW and RPBE are single points on those structures. optB88-vdW is close kin to rev-vdW-DF2, so their agreement shows little, and RPBE has no dispersion, so it binds large fragments too weakly. A star marks what is adsorbed. Each fragment is alone in its cell on a clean face, where a film that grows is crowded and rough. Energies are electronic, with no zero-point energy unless they say so. The slab is Ni64, with its lowest 32 atoms held, in a cell of 0.85 nm² by 20 Å, with a dipole correction. Its k-mesh is 2×2 shifted for structures and 3×3 shifted for energies, which are extrapolated from a Gaussian smearing of 0.2 eV. Each energy had a search for lower electronic states. rev-vdW-DF2's also tested for a magnet, and the other methods have spin only where it found one. Free molecules and solids were relaxed in rev-vdW-DF2 too, in cells and meshes of their own, and each method has one cutoff for them and the slab. Atoms count as bonded within 1.22 times the sum of their covalent radii plus 0.1 Å, and hollows of different stacking aren't told apart. Wavenumbers are with the slab held still, so by the reduced mass the stretch of a bond to one of its atoms is too low, by up to about half where that atom is much the lighter.", "search": "The learned potential PET-MAD relaxed 32 starts, which were made by docking it at random sites. It then tried 16 changes to the lowest. Another learned potential relaxed 96 more starts. DFT relaxed 2 of the proposed structures.", "known_errors": ["Against 9 binding energies of H, O and small molecules on Ru, Rh and Ir, derived from measurements, the mean absolute error was 0.33 eV (29% of the mean size) in rev-vdW-DF2, 0.49 (43%) in r²SCAN+rVV10, 0.33 (29%) in optB88-vdW and 0.29 (25%) in RPBE. In rev-vdW-DF2, all of them were too strong. RPBE's error is mostly that of NH₃ and two alkanes, which it binds too weakly or not at all. In rev-vdW-DF2, 7 differences between them of over 0.2 eV (0.61 on average) were 25% off, and 100% had the right sign. So rev-vdW-DF2 missed our pass mark (0.2 eV and 25%, with differences under 50% off and 85% right in sign). Trends between faces are barely tested. No measured case had a halogen, a precursor or a large ligand, or was on Mo or a compound.", "A random 75 early fragments were searched again, about three times as hard and from another seed. In rev-vdW-DF2 that found a state over 0.1 eV lower (3% of a mean formation energy) in 6 of them, by at most 0.8 eV. The larger ones among them had had about 50 to 65 starts on PET-MAD, where later ones have 112."], "first_starts_that_became_something_else_on_PET-MAD": {"BH* + 2 H*": 3, "BH2* + H*": 1}, "adsorption_energy_eV": {"reaction": "BH3(g) → BH3*", "rev-vdW-DF2": -2.28, "r²SCAN+rVV10": -2.55, "optB88-vdW": -2.11, "RPBE": -1.65, "range": "0.90 eV, 42% of their mean size (0.44 eV without RPBE)", "signs": "agree"}, "desorption": {"about": "Whole, by detailed balance with an ideal gas, assuming that every collision sticks with no barrier, on 15 sites a nm². It may react sooner. The adsorbate's atoms vibrate harmonically on a rigid slab, with imaginary modes and those under 50 cm⁻¹ raised to that, which understates the entropy of what is loosely bound.", "°C": [200, 300, 400], "rev-vdW-DF2_zero_point_change_on_adsorbing_eV": 0.04, "free_energy_of_adsorption_at_10_Pa_eV": {"rev-vdW-DF2": [-1.1, -0.86, -0.61], "r²SCAN+rVV10": [-1.38, -1.13, -0.88], "optB88-vdW": [-0.93, -0.68, -0.44], "RPBE": [-0.47, -0.22, 0.02]}, "log10_rate_constant_per_s": {"rev-vdW-DF2": [-7.4, -3.2, -0.3], "r²SCAN+rVV10": [-10.3, -5.6, -2.3], "optB88-vdW": [-5.6, -1.7, 1.0], "RPBE": [-0.7, 2.3, 4.4], "range": [9.6, 7.9, 6.7], "range_without_RPBE": [4.7, 3.9, 3.3]}}, "in_rev-vdW-DF2": {"bonded": "B to 3 Ni; H to 1 Ni (×3)", "bonds_to_the_slab_Å": {"B1–Ni(s)": [2.01, 2.01, 2.02], "H2–Ni(s)": [1.74], "H3–Ni(s)": [1.74], "H4–Ni(s)": [1.74]}, "own_bonds_Å": {"B1–H2": 1.28, "B1–H3": 1.28, "B1–H4": 1.28}, "bader_charge_e": -0.27, "bader_charges_e": {"B1": 1.11, "H2": -0.46, "H3": -0.46, "H4": -0.46}, "work_function_eV": {"clean": 5.33, "with_it": 5.18}, "d_band_centre_of_the_bonded_atoms_when_clean_eV": -1.46, "moment_of_the_cell_μB": {"clean": 41.45, "with_it": 40.81}, "largest_move_of_a_slab_atom_Å": 0.09, "wavenumbers_cm-1": "348 353 461 471 633 636 911 915 1148 1958 2020 2022", "poses_and_their_eV_above_it_on_the_structures_mesh": [["B to 3 Ni; H to 1 Ni (×3)", 0.0], ["B to 3 Ni; H to 1 Ni (×3)", 0.03]], "structure_Å": "B1 0.00 0.00 1.44; H2 -1.06 0.61 1.79; H3 0.00 -1.23 1.79; H4 1.06 0.62 1.79; Ni(s) 0.00 -1.47 0.07; Ni(s) -1.28 0.74 0.07; Ni(s) 1.27 0.74 0.07"}, "run_times": ["a search for a fragment's poses with the learned potential PET-MAD (68 atoms): 114 s on 16 vCPUs (AMD EPYC).", "relaxations with a learned potential, and not DFT (68 atoms): 11 s on one shared H100.", "rev-vdW-DF2 relaxation of a slab, 3 runs (64 to 68 atoms): 78 to 180 s each on 16 vCPUs (AMD EPYC).", "rev-vdW-DF2 single point on a slab, with a search for lower electronic states, 3 runs (64 to 68 atoms): 79 to 386 s each on 16 vCPUs (AMD EPYC, Intel Xeon).", "r²SCAN+rVV10 single point on a slab, with a search for lower electronic states, 2 runs (64 to 68 atoms): 303 to 442 s each on 16 vCPUs (AMD EPYC).", "optB88-vdW single point on a slab, with a search for lower electronic states, 2 runs (64 to 68 atoms): 140 to 285 s each on 16 vCPUs (AMD EPYC).", "RPBE single point on a slab, with a search for lower electronic states, 2 runs (64 to 68 atoms): 131 to 141 s each on 16 vCPUs (AMD EPYC, Intel Xeon).", "rev-vdW-DF2 force constants of an adsorbate by finite differences in the DFT code (68 atoms): 358 s on 16 vCPUs (AMD EPYC)."]}